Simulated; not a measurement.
{"formula": "ZnC4N6", "space_group": "Pnma", "property": "point defect", "of": {"defect": "N vacancy", "site": ["N", "4c", 0.2154, 0.25, 0.5259]}, "method": {"name": "r²SCAN+rVV10 supercell at one k-point, searched from several starting structures in PBEsol, corrected for its size, and set against HSE06's band edges", "program": "VASP 6.6.1, with our DFT code for the band edges and the permittivity, and pydefect 0.10.1 for the correction", "known_error": "Seven anion vacancies' levels were 0.6 eV from measured ones on average; formation energies were 0.5 eV off for Schottky and Frenkel pairs, nearly all in halides, and a like calculation of neutral oxygen vacancies was 0.8 eV off."}, "notes": ["Only the nearest neighbours are listed, so longer bonds may be left out.", "The remaining notes are on the crystal's structure and ground state.", "The gap in r²SCAN+rVV10 is typically 20 to 30% too narrow, by our tests."], "caution": "Some of these results are doubtful; see the notes after them.", "values": {"stable_charges": null, "transition_levels": null, "formation_energy_with_fermi_level_at_valence_band_top_eV": null, "formation_energy_with_fermi_level_in_mid_gap_eV": null}, "structure": {"cell": {"a": 7.66, "b": 7.6, "c": 11.33}, "sites": [["Zn", "4c", 0.2162, 0.25, 0.1558], ["C", "4c", 0.0641, 0.25, 0.478], ["C", "4c", 0.3625, 0.25, 0.4724], ["C", "8d", 0.2259, 0.1007, 0.7755], ["N", "4c", 0.004, 0.25, 0.0649], ["N", "4c", 0.1613, 0.25, 0.8039], ["N", "4c", 0.2154, 0.25, 0.5259], ["N", "4c", 0.4187, 0.25, 0.0525], ["N", "8d", 0.226, 0.0425, 0.2569]], "relaxed_in": "r²SCAN+rVV10", "starting_structure": "a measured one from the Crystallography Open Database"}, "ground_state": {"method": "r²SCAN+rVV10", "program": "our DFT code", "energy_above_hull_meV_per_atom": 293, "magnetic_order": "none"}, "notes_on_the_results": {"notes": ["Charges from +3 to −1 were calculated, in a supercell of 88 atoms whose images lie 10.8 Å apart. There, at one mean-value k-point, away from Γ, VASP relaxed 14 defect structures with PBEsol, and then, with r²SCAN+rVV10, the best at each charge that the defect held. A relaxation stops, often at its first step in the second functional, once it is predicted to gain under 4 meV more in the first or 8 meV in the second, and that gain is counted. One that runs out of steps may have up to 50 meV left. The size correction (after Kumagai and Oba) uses a static permittivity of 2.7 to 5.1 by axis. Of three sites it is on the one that is lowest at a charge of +3, by 0.75 and 0.89 eV in PBEsol. Its other charges were started only there, and on another site its levels may differ. Of the five sites that N has, only three were calculated.", "The band edges are HSE06's, by our DFT code, 6.1 eV apart. Aligned by the mean electrostatic potential, HSE06's valence-band top lies 0.52 eV below r²SCAN+rVV10's, and its conduction-band bottom 0.44 eV above r²SCAN+rVV10's, whose gap is 5.14 eV with the supercell's settings. Unless it is said below, a deep level stays put while those edges move, so its depth changes by that edge's shift.", "The defect's levels aren't settled, since at a charge of −1 the whole cell rearranged. Started from the same rearrangement, the perfect supercell gains nothing that matters in PBEsol, so the rearrangement is the defect's own, and reaches too far for this cell.", "The study goes on without counting those runs of the defect, so none of the numbers below is settled. As the Fermi level rises through the gap, the defect's charge goes from +1 to 0, then −1. (+1/0) lies 2.44 eV above the valence-band top and 3.66 eV below the conduction-band bottom. (0/−1) lies 3.17 eV above the valence-band top and 2.93 eV below the conduction-band bottom.", "At a charge of +1, its 2 nearest C (at first 1.28 Å away) move about 0.05 Å inwards. At a charge of 0, with one unpaired electron and 67% of the atoms' spin on two N, its 2 nearest C (at first 1.28 Å away) move about 0.2 Å inwards. At a charge of −1, one C atom nearby moves 1.0 Å, and then has 1 N at 1.18 Å, while one other C atom moves 0.9 Å.", "Formation energy, not settled: 2.09 eV with the Fermi level in mid-gap (−0.34 eV at the valence-band top and −0.83 eV at the conduction-band bottom), with a chemical potential, counted from the element at 0 K, of 0.00 eV for N. By these energies the crystal can't form from N₂ at 1000 K and 1 bar (−1.03 eV for N), so, of the growths that its competing phases allow, the one that needs the least of that gas is taken, whether or not it is the best. Where the energy is below zero, the defect would form until it had moved the Fermi level. These energies put the crystal 276 meV per atom above its competing phases of other formulas, so it is taken as level with them, which narrows the chemical potentials' range or fixes them.", "At a charge of −1 the defect can capture a hole from the valence-band top, which frees 3.17 eV. Its luminescence isn't settled, since its levels aren't, so these numbers are only for information. The atoms then rearrange, by 10.9 amu^½ Å in mass-weighted distance, and give 2.28 eV to phonons, so the emission peaks at 0.89 eV. Of that relaxation, 0.17 eV is the correction for the cell's size, mostly for the ions' polarisation beyond it. The motion and its forces are only those within the cell. An atom moves by 1.5 Å or more, so that distance is too long if a like site lies nearer. By the forces that set off that motion, the phonons' mean energy is 15 meV, and so the Huang–Rhys factor is 154. That makes the band 0.43 eV wide at half its height in the cold, and 0.82 eV at 300 K. The two states' parabolas cross 0.09 eV up, which is the classical barrier to capture without light. Any error in HSE06's gap passes into these energies.", "At a charge of −1 at least one starting structure didn't settle, or rearranged the whole cell, and is left out.", "These further numbers aren't settled. Another state at a charge of −1 isn't counted, since the whole cell rearranged. If it is counted, then by r²SCAN+rVV10's own states, at +1, 0 and −1, (0/−1) lies 2.86 eV above the valence-band top. The formation energy in mid-gap is then 1.91 eV, under the conditions of growth that favour the defect most."]}, "run_times": {"this_property": ["Our DFT code, r²SCAN single point (44 atoms, 18 k-points): 22 s on 4 vCPUs (AMD EPYC).", "Our DFT code, r²SCAN single point (44 atoms, 72 k-points): 15 s on 16 vCPUs (AMD EPYC).", "Our DFT code, r²SCAN single point with band energies, 4 runs (44 atoms): from 11 s (18 k-points, bands at 6 k-points) to 41 s (18 k-points, bands at 56 k-points) on 16 vCPUs, summing to 81 s.", "Our DFT code, HSE06 single point with band energies (44 atoms, 8 k-points, bands at 5 k-points): 4.8 min on 16 vCPUs (AMD EPYC).", "Our DFT code, r²SCAN DFPT Γ-point phonons, permittivity and Born charges with their ground state (44 atoms, 18 k-points, 32-point k-mesh for the field's response in a reduced basis): 26 min on 16 vCPUs (AMD EPYC).", "pydefect, finite-size charge corrections, 15 runs: 2 to 4 s each on 4 vCPUs (AMD EPYC), summing to 44 s.", "Its runs, timed or not, include those on the perfect crystal, and any on an element, but not those behind its hull of competing phases."]}}